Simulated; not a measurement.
{"fragment": "TaCp(CO)4", "formula": "TaC9H5O4", "abbreviations": {"Cp": "cyclopentadienyl, C5H5"}, "face": "ε-TaN(10-11)", "about": "Part of a network of reactions for the thermal atomic layer deposition of TaN on itself. The slab was cut from the crystal at rev-vdW-DF2's lattice (a = 5.210, c = 2.913 Å), and is 9.2 Å thick, with its lowest 58% of atoms held and N outermost. In rev-vdW-DF2 it had the lowest surface energy of 12 endings with the film's own formula, of 4 low-index faces that aren't polar, each in its smallest cell. In rev-vdW-DF2's tests of this slab with Cl, CO and an adatom, a finer k-mesh than the energies' moved an energy of adsorption by up to 0.02 eV (0.7%), a wider cell (where the site was the same) by 0.006 eV (0.3%), and more held layers by 0.03 eV (1.1%), where the percentages are of those energies' mean size. Vibrations are taken on a rigid slab, so by the reduced mass the stretch of a bond to one of its N, other than H's, can be a quarter or more too low. The film is taken to be this form of the crystal, though it may grow in another, or be amorphous.", "method": "Plane-wave PAW DFT. rev-vdW-DF2 made the structures and vibrations, from starts that learned potentials proposed, and r²SCAN+rVV10, optB88-vdW and RPBE are single points on those structures. optB88-vdW is close kin to rev-vdW-DF2, so their agreement shows little, and RPBE has no dispersion, so it binds large fragments too weakly. A star marks what is adsorbed. Each fragment is alone in its cell on a clean face, where a film that grows is crowded and rough. Energies are electronic, with no zero-point energy unless they say so. The slab is Ta84N84, with its lowest 98 atoms held, in a cell of 1.96 nm² by 27.5 Å, with a dipole correction. Its k-mesh is 2×2 shifted for structures and 2×2 shifted for energies, which are extrapolated from a Gaussian smearing of 0.2 eV. Each energy had a search for lower electronic states. rev-vdW-DF2's also tested for a magnet, and the other methods have spin only where it found one. Free molecules and solids were relaxed in rev-vdW-DF2 too, in cells and meshes of their own, and each method has one cutoff for them and the slab. Atoms count as bonded within 1.22 times the sum of their covalent radii plus 0.1 Å, and hollows of different stacking aren't told apart. Wavenumbers are with the slab held still, so by the reduced mass the stretch of a bond to one of its atoms is too low, by up to about half where that atom is much the lighter.", "search": "The learned potential PET-MAD relaxed 112 starts, which were made by bringing the free molecule down onto the face, and as that could put its centre on the slab, 72 more that were docked. It then tried 96 changes to the lowest. Another learned potential relaxed 144 more starts. DFT relaxed 4 of the proposed structures.", "known_errors": ["Against 9 binding energies of H, O and small molecules on Ru, Rh and Ir, derived from measurements, the mean absolute error was 0.33 eV (29% of the mean size) in rev-vdW-DF2, 0.49 (43%) in r²SCAN+rVV10, 0.33 (29%) in optB88-vdW and 0.29 (25%) in RPBE. In rev-vdW-DF2, all of them were too strong. RPBE's error is mostly that of NH₃ and two alkanes, which it binds too weakly or not at all. In rev-vdW-DF2, 7 differences between them of over 0.2 eV (0.61 on average) were 25% off, and 100% had the right sign. So rev-vdW-DF2 missed our pass mark (0.2 eV and 25%, with differences under 50% off and 85% right in sign). Trends between faces are barely tested. No measured case had a halogen, a precursor or a large ligand, or was on Mo or a compound.", "In all 26 whole reactions that were checked against tabulated enthalpies (of metal halides, carbonyls and RuO₄), all four methods put the way from the gaseous precursor to the film too far uphill, by a mean 1.6 to 1.9 eV a molecule (47% to 57% of the mean size). Their spread doesn't show this error, and how it's shared among the steps is unknown.", "A random 75 early fragments were searched again, about three times as hard and from another seed. In rev-vdW-DF2 that found a state over 0.1 eV lower (3% of a mean formation energy) in 6 of them, by at most 0.8 eV. The larger ones among them had had about 50 to 65 starts on PET-MAD, where later ones have 112."], "adsorption_energy_eV": {"reaction": "TaCp(CO)4(g) → TaCp(CO)4*", "rev-vdW-DF2": -3.77, "r²SCAN+rVV10": -4.39, "optB88-vdW": -3.9, "RPBE": -1.18, "range": "3.21 eV, 97% of their mean size (0.62 eV without RPBE)", "signs": "agree"}, "formation_energy_eV": {"reaction": "Ta(solid) + 9 CH4(g) + 4 H2O(g) → TaCp(CO)4* + 19.5 H2(g)", "rev-vdW-DF2": 9.21, "r²SCAN+rVV10": 10.43, "optB88-vdW": 8.6, "RPBE": 12.82, "range": "4.22 eV, 41% of their mean size (1.83 eV without RPBE)", "signs": "agree"}, "desorption": {"about": "Whole, by detailed balance with an ideal gas, assuming that every collision sticks with no barrier, on 15 sites a nm². It may react sooner. The adsorbate's atoms vibrate harmonically on a rigid slab, with imaginary modes and those under 50 cm⁻¹ raised to that, which understates the entropy of what is loosely bound.", "°C": [200, 300, 400], "rev-vdW-DF2_zero_point_change_on_adsorbing_eV": -0.11, "free_energy_of_adsorption_at_10_Pa_eV": {"rev-vdW-DF2": [-2.26, -1.93, -1.6], "r²SCAN+rVV10": [-2.89, -2.55, -2.23], "optB88-vdW": [-2.4, -2.07, -1.74], "RPBE": [0.32, 0.65, 0.98]}, "log10_rate_constant_per_s": {"rev-vdW-DF2": [-20.4, -13.4, -8.4], "r²SCAN+rVV10": [-27.1, -18.9, -13.1], "optB88-vdW": [-21.9, -14.6, -9.5], "RPBE": [7.1, 9.3, 10.9], "range": [34.2, 28.2, 24.0], "range_without_RPBE": [6.7, 5.5, 4.7]}}, "in_rev-vdW-DF2": {"bonded": "Ta to 1 N and 2 Ta; C to 2 Ta; C to 1 Ta; C to 3 Ta; O to 2 Ta; O to 1 Ta", "bonds_to_the_slab_Å": {"Ta1–N(s)": [2.25], "Ta1–Ta(s)": [3.29, 3.41], "C2–Ta(s)": [2.37, 2.58], "C4–Ta(s)": [2.27], "C12–Ta(s)": [2.17, 2.39, 2.71], "O13–Ta(s)": [2.1, 2.29], "O15–Ta(s)": [2.1]}, "own_bonds_Å": {"C2–C4": 1.52, "Ta1–C6": 2.36, "C4–C6": 1.48, "C6–C8": 1.45, "C2–C10": 1.47, "C8–C10": 1.37, "Ta1–C12": 2.22, "C12–O13": 1.38, "Ta1–C14": 1.95, "C14–O15": 1.23, "Ta1–C16": 2.07, "C16–O17": 1.16, "Ta1–C18": 2.1, "C18–O19": 1.16}, "bader_charge_e": -2.07, "bader_charges_e": {"Ta1": 1.88, "C2": -0.41, "C4": -0.36, "C6": -0.22, "C8": -0.06, "C10": -0.04, "C12": -0.47, "O13": -1.11, "C14": 0.38, "O15": -1.23, "C16": 0.79, "O17": -1.11, "C18": 0.8, "O19": -1.11}, "work_function_eV": {"clean": 4.27, "with_it": 4.52}, "d_band_centre_of_the_bonded_atoms_when_clean_eV": 0.91, "largest_move_of_a_slab_atom_Å": 0.14, "wavenumbers_cm-1": "28 54 61 78 87 97 105 121 129 136 174 210 266 276 278 321 332 372 393 404 421 427 433 451 472 492 515 556 573 580 609 699 726 740 803 832 873 879 891 972 1019 1028 1043 1088 1161 1221 1274 1347 1468 1474 1931 1955 2703 3000 3059 3107 3130", "poses_and_their_eV_above_it_on_the_structures_mesh": [["Ta to 1 N and 2 Ta; C to 2 Ta; C to 1 Ta; C to 3 Ta; O to 2 Ta; O to 1 Ta", 0.0], ["Ta to 1 N and 2 Ta; C to 1 Ta (×2); C to 2 Ta; O to 2 Ta; O to 1 Ta", 0.22], ["Ta to 1 N and 2 Ta; O to 1 Ta (×2); C to 3 Ta; O to 2 Ta; C to 1 Ta", 0.23]], "structure_Å": "Ta1 0.00 0.00 1.99; C2 1.90 -3.13 1.09; H3 2.13 -4.21 0.93; C4 0.54 -2.89 1.72; H5 -0.15 -3.74 1.85; C6 0.77 -2.04 2.91; H7 0.21 -2.25 3.82; C8 2.19 -1.76 2.96; H9 2.67 -1.15 3.73; C10 2.84 -2.38 1.93; H11 3.92 -2.37 1.75; C12 -1.71 -0.07 0.58; O13 -3.06 -0.29 0.79; C14 1.15 1.57 1.83; O15 1.90 2.46 1.43; C16 -1.53 1.21 2.68; O17 -2.42 1.88 3.01; C18 0.02 0.19 4.08; O19 0.08 0.27 5.23; Ta(s) -0.59 0.40 -1.22; Ta(s) 0.31 -2.34 -0.47; N(s) 0.96 -0.46 0.00; Ta(s) 3.03 -3.36 -1.22; Ta(s) -3.09 -1.96 -0.78; Ta(s) -3.30 1.33 -0.53; Ta(s) 2.32 3.29 -0.45"}, "run_times": ["a search for a fragment's poses with the learned potential PET-MAD (187 atoms): 2,506 s on 16 vCPUs (AMD EPYC).", "relaxations with a learned potential, and not DFT (187 atoms): 54 s on one shared H100.", "rev-vdW-DF2 relaxation of a slab, 5 runs (168 to 187 atoms): 202 to 7,106 s each on 16 vCPUs (AMD EPYC, Intel Xeon).", "a run of the DFT code that needed more memory, 2 runs (168 to 187 atoms): 312 to 1,371 s each on 16 vCPUs (AMD EPYC, Intel Xeon).", "rev-vdW-DF2 single point on a slab, with a search for lower electronic states, 2 runs (168 to 187 atoms): 890 to 1,268 s each on 32 vCPUs (AMD EPYC, Intel Xeon).", "r²SCAN+rVV10 single point on a slab, with a search for lower electronic states, 2 runs (168 to 187 atoms): 697 to 1,000 s each on 16 vCPUs (AMD EPYC, Intel Xeon).", "optB88-vdW single point on a slab, with a search for lower electronic states, 2 runs (168 to 187 atoms): 496 to 1,069 s each on 16 vCPUs (Intel Xeon).", "RPBE single point on a slab, with a search for lower electronic states, 2 runs (168 to 187 atoms): 338 to 431 s each on 16 vCPUs (Intel Xeon).", "rev-vdW-DF2 single point on a slab, with a search for lower electronic states (168 atoms): 192 s on 16 vCPUs (AMD EPYC).", "rev-vdW-DF2 force constants of an adsorbate by finite differences in the DFT code, 4 runs (187 atoms): 3,284 to 11,946 s each on 16 vCPUs (AMD EPYC, Intel Xeon)."]}